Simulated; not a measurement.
{"formula": "Cd8Te7Se", "space_group": "F-43m", "property": "point defect", "of": {"defect": "Li on Cd's site", "site": ["Cd", "16e", 0.6201, 0.6201, 0.6201]}, "method": {"name": "DD-RSH-CAM supercell at one k-point, with the atoms relaxed from where r²SCAN+rVV10 left them after a search in PBEsol, and corrected for its size, with r²SCAN+rVV10's changes of energy in a larger supercell of 128 atoms", "program": "VASP 6.6.1, with our DFT code for the band gap and the permittivities, and pydefect 0.10.1 for the correction", "known_error": "Four deep acceptors' levels were 0.4 to 1.2 eV deeper than measured; those tests had no larger supercell and no relaxation in the hybrid."}, "notes": ["This Li has no valence electron left to give once the defect's charge is −1, so at +1 the further holes are on the host's atoms, some of which may have formed a new bond. Only the nearest neighbours are listed, so longer bonds may be left out. An element's sites are numbered in the order in which the structure lists them.", "The remaining notes are on the crystal's structure and ground state.", "Without spin–orbit coupling, a narrow gap in r²SCAN+rVV10 of a compound of Sb, Te, Hg or Tl can be too wide as well as too narrow.", "With spin–orbit coupling a gap in r²SCAN+rVV10 is usually too narrow, so it needn't be nearer the real one than the gap without."], "caution": "Some of these results are doubtful; see the notes after them.", "values": {"host_band_gap_eV": 1.78, "stable_charges": [1, -1], "further_charges_may_be_stable": true, "transition_levels": [{"charges": "+1/-1", "above_valence_band_eV": 0.12, "below_conduction_band_eV": 1.66}]}, "structure": {"cell": {"a": 12.931}, "sites": [["Cd", "16e", 0.1254, 0.1254, 0.1254], ["Cd", "16e", 0.6201, 0.6201, 0.6201], ["Te", "4a", 0, 0, 0], ["Te", "24g", 0.5011, 0.25, 0.25], ["Se", "4b", 0.5, 0.5, 0.5]], "relaxed_in": "r²SCAN+rVV10", "starting_structure": "an ordered model of a disordered alloy, made by putting other elements into a structure from the Materials Project or the Crystallography Open Database and relaxing it with the learned potential PET-OMat"}, "ground_state": {"method": "r²SCAN+rVV10", "program": "our DFT code", "energy_above_hull_meV_per_atom": 7, "magnetic_order": "none"}, "notes_on_the_results": {"notes": ["Charges from +1 to −1 were calculated, in a supercell of 64 atoms whose images lie 12.9 Å apart. There, at one mean-value k-point, away from Γ, VASP relaxed 20 defect structures with PBEsol, and then, with r²SCAN+rVV10, the best at each charge that the defect held. A relaxation stops, often at its first step in the second functional, once it is predicted to gain under 4 meV more in the first or 8 meV in the second, and that gain is counted. One that runs out of steps may have up to 50 meV left. The size correction (after Kumagai and Oba) uses a static permittivity of 10.5. Each of two sites of Cd had its own search through the charges. The numbers here are for the site Cd2, on which the defect costs least in r²SCAN+rVV10, to within 0.05 eV, at a charge of −1.", "VASP then relaxed the perfect cell and three of the defect's structures in DD-RSH-CAM, on the same lattice but without dispersion forces. The perfect cell's atoms hardly moved. The valence-band top is the perfect cell's highest level, moved by r²SCAN's step from its k-point to the true top, and the gap of 1.8 eV is DD-RSH-CAM's by our DFT code. These values leave out spin–orbit coupling, which narrows the ground state's gap by 0.25 eV. DD-RSH-CAM's share of exact exchange falls from 100% at short range to 14% at long range, which is the inverse of the crystal's electronic permittivity, and is half way between at 0.4 Å.", "With r²SCAN+rVV10, VASP also relaxed the states that are stable or nearly so in a larger supercell, of 128 atoms whose images lie 18.3 Å apart, and corrected them likewise. That changed their energies by 0.00 eV at −1. DD-RSH-CAM wasn't run in that cell, and its energies at those charges are given the same changes.", "As the Fermi level rises through the gap, the defect's charge goes from +1 to −1. (+1/−1) lies 0.12 eV above the valence-band top and 1.66 eV below the conduction-band bottom. It takes more than one electron at once, but there the charge 0 lies 0.05 eV higher by a hydrogen-like estimate, so near that a negative U isn't shown.", "Counting from the valence-band top, the study from r²SCAN+rVV10's energies, in HSE06's gap of 1.4 eV, has (0/−1) shallow, about 0.076 eV from the valence-band top by a hydrogen-like model.", "At a charge of −1, it has 1 Se at 2.55 Å and 3 Te at 2.76 Å, where Cd had 1 Se at 2.69 Å and 3 Te at 2.83 Å. At a charge of +1, it has 1 Se at 2.42 Å and 3 Te at 2.65 to 2.84 Å, where Cd had 1 Se at 2.69 Å and 3 Te at 2.83 Å, and lies 0.7 Å off the site, and 2 Te atoms have moved 0.8 to 1.0 Å off their sites.", "In DD-RSH-CAM some of the charge is in a band at a charge of 0, so that state is left out.", "The defect's own relaxation in DD-RSH-CAM gained 0.04 eV at +1 and 0.01 eV at −1.", "The levels on the other site are only for information, and are from r²SCAN+rVV10's energies in the first supercell, counted from HSE06's valence-band top. On Cd1 it costs 0.12 eV more in mid-gap, and has (0/−1) shallow, about 0.076 eV from the valence-band top by a hydrogen-like model.", "These further numbers aren't settled. A state at a charge of 0 isn't counted, since some of the charge is in a band. If it is counted, then by DD-RSH-CAM's own states, at +1, 0 and −1, (+1/0) lies 0.02 eV above the valence-band top, and (0/−1) lies 0.23 eV above the valence-band top. The energy of so spread a hole depends on the cell. At its one k-point, the perfect crystal's highest filled level lies 0.11 eV below the valence-band top, and the hole gains up to 0.19 eV by exchange with itself.", "A charge of 0 came out stable in r²SCAN, and here its energy is only an estimate, so the level that skips it may be false.", "The remaining notes are on the crystal's structure and ground state.", "The ground state's band edges weren't searched for again with spin–orbit coupling, so its gap with that may be too wide."]}, "run_times": {"this_property": ["Our DFT code, r²SCAN DFPT permittivity and Born charges with their ground state (16 atoms, 4×4×4 k-mesh, 6×6×6 k-mesh for the density and further k-points of its own for the field's response): 2.7 min on 16 vCPUs (AMD EPYC).", "Our DFT code, RPA@r²SCAN dielectric matrix at one q-point with its ground state (16 atoms, 1 k-point, 2,255 empty bands, 100 eV screening cutoff): 1.7 min on 16 vCPUs (AMD EPYC).", "Our DFT code, DD-RSH-CAM single point (16 atoms, 3×3×3 k-mesh): 89 s on 16 vCPUs (AMD EPYC).", "Our DFT code, DD-RSH-CAM's screened stand-in single point with band energies (16 atoms, 3×3×3 k-mesh, bands at 1 k-point): 2.2 min on 16 vCPUs (AMD EPYC).", "Our DFT code, r²SCAN single point, 2 runs (16 atoms): 13 s (16 k-points) and 24 s (4×4×4 k-mesh) on 4 vCPUs (AMD EPYC).", "Our DFT code, r²SCAN single point with band energies, 3 runs (16 atoms): from 15 s (16 k-points, bands at 2 k-points) to 37 s (16 k-points, bands at 22 k-points) on 4 vCPUs (AMD EPYC), summing to 67 s.", "Our DFT code, HSE06 single point with band energies (16 atoms, 3×3×3 k-mesh, bands at 1 k-point): 1.8 min on 16 vCPUs (AMD EPYC).", "Our DFT code, r²SCAN DFPT Γ-point phonons, permittivity and Born charges with their ground state (16 atoms, 4×4×4 k-mesh, 6×6×6 k-mesh for the density and further k-points of its own for the field's response): 3.1 min on 16 vCPUs (AMD EPYC).", "pydefect, finite-size charge corrections, 21 runs: 2 to 3 s each on 4 vCPUs, summing to 48 s.", "Its runs, timed or not, include those on the perfect crystal, and the semilocal search for the defect's structures."]}}